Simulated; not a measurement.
{"formula": "Ga3Al", "space_group": "I4/mmm", "property": "Bader charges", "method": {"name": "r²SCAN, with Bader's analysis of the density", "program": "our DFT code", "known_error": "In our tests on over 100 crystals, our DFT code's and VASP's mean charges of an element differed by 0.01 e in the median, and by about 0.3 e at most, in perchlorates, where our DFT code's match a calculation with all the electrons."}, "notes": ["Sites are numbered by element in the order of the structure's list, and are given only where an element's atoms differ by 0.05 e or more.", "A Bader charge is not an oxidation state: in a salt it's usually smaller, and in an alloy it also counts how the atoms share the space.", "Our own script averages the atoms' charges, and gives any maximum of the density on a bond between two like atoms of a non-metal or metalloid to those atoms.", "Electrons between the atoms, as in an electride, count as an atom's unless the density has a maximum there."], "structure": {"cell": {"a": 3.971, "c": 8.714}, "sites": [["Ga", "2a", 0, 0, 0], ["Ga", "4d", 0, 0.5, 0.25], ["Al", "2b", 0, 0, 0.5]], "relaxed_in": "r²SCAN", "starting_structure": "a calculated one from the Open Quantum Materials Database"}, "values": {"mean_charges_e": {"Ga": -0.23, "Al": 0.68}, "charges_of_unlike_sites_e": {"Ga1": -0.34, "Ga2": -0.17}, "mean_basin_volumes_Å3": {"Ga": 18.2, "Al": 14.1}}, "ground_state": {"method": "r²SCAN", "program": "our DFT code", "energy_above_hull_meV_per_atom": 128, "magnetic_order": "none"}, "run_times": {"this_property": ["Our DFT code, r²SCAN single point with Bader charges (4 atoms, 3,200 k-points): 19 s on 4 vCPUs (Intel Xeon)."]}}